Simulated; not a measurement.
{"formula": "BiTeI", "space_group": "P3m1", "property": "relaxed structure and ground state", "method": {"name": "AM05", "program": "VASP 6.6.1", "in_general": "The crystal is relaxed with density functional theory in VASP, a plane-wave PAW code, using AM05, a GGA functional, with spin. DFT starts from a learned potential's guess (PET-MAD or PET-OMat) where that lies near the starting structure, and from the starting structure too where the guess goes far. A few collinear magnetic orders are tried wherever a moment survives, and the relaxation keeps the starting symmetry unless such an order lowers it. All this is at 0 K, for perfectly ordered crystals, without zero-point energy, spin–orbit coupling, a Hubbard U or long-range dispersion forces. VASP gives the energies, forces and stresses, and our own optimiser moves the atoms and the cell, with the stress corrected for the finite cutoff.", "caveats": ["Spin–orbit coupling, which is left out, may narrow or close this gap. In our tests on 266 insulators with bismuth, pooled over methods from PBE and r²SCAN to hybrids and G₀W₀, it took 0.45 eV off the gap in the median, and up to 1.7.", "It is sometimes given in P3, a subgroup of this structure's P3m1."]}, "caution": "Some of these results are doubtful; see the notes after them.", "values": {"volume_Å3_per_atom": 57.17, "density_g_per_cm3": 4.49, "formation_energy_eV_per_atom": -0.352, "band_gap_eV": 1.5, "least_direct_gap_eV": 1.88, "magnetic_order": "none"}, "structure": {"cell": {"a": 4.367, "c": 10.385}, "sites": [["Bi", "1a", 0, 0, 0], ["Te", "1b", "1/3", "2/3", 0.1627], ["I", "1c", "2/3", "1/3", 0.8032]], "relaxed_in": "AM05", "starting_structure": "a calculated one from the Materials Project", "before_relaxation": {"space_group": "P3m1", "cell": {"a": 4.396, "c": 7.223}, "sites": [["Bi", "1a", 0, 0, 0], ["Te", "1b", "1/3", "2/3", 0.2345], ["I", "1c", "2/3", "1/3", 0.7102]]}}, "notes_on_the_results": {"notes": ["Relaxed BiTeI: space group P3m1, 3 atoms in the primitive cell, 57.17 Å³ per atom, 4.49 g/cm³", "Neighbours: Bi has 3 Te at 3.04 Å and 3 I at 3.25 Å [BiTe₃I₃ octahedron, angles 85 to 92°]. Te has 3 Bi at 3.04 Å. I has 3 Bi at 3.25 Å.", "The strongest bonds, judged by their lengths, form layers, and the shortest contact between those is Te–I at 7.11 Å.", "DFT ends in this structure from a learned potential's guess, which lay near the starting structure.", "Formation energy: −0.352 eV per atom, from rhombohedral Bi (space group R-3m), trigonal Te (space group P3_121) and solid I₂ (space group Cmce).", "Magnetism: no moments survive from a start with parallel spins.", "Band gap (AM05): 1.50 eV, indirect, from a point near k = (0.09, 0.09, 0.5) to A. At their nearest, the two edges' k-points lie 0.25 Å⁻¹ apart. The least direct gap is 1.88 eV, at a point near k = (0.02, 0.02, 0.49). Spin–orbit coupling, which is left out, may narrow or close this gap. In our tests on 266 insulators with bismuth, pooled over methods from PBE and r²SCAN to hybrids and G₀W₀, it took 0.45 eV off the gap in the median, and up to 1.7. Here k is in the reciprocal axes of the conventional cell."], "on_the_method": {"caveats": ["Its layers, chains or molecules are all but unbound in this functional, so its volume probably depends on where the relaxation stopped."]}}, "run_times": {"this_calculation": ["VASP, AM05 single point (3 atoms, 75 k-points, spin-polarised, light settings): 16 s on 16 vCPUs (AMD EPYC).", "The learned potential PET-OMat, finite-difference Hessian to precondition DFT's relaxation, 2 runs (3 atoms): 6 to 8 s each on 4 vCPUs (AMD EPYC).", "VASP, AM05 relaxation, 2 runs (3 atoms): 49 s (75 k-points, 4 steps) and 9.0 min (196 k-points, 12 steps) on 16 vCPUs.", "VASP, AM05 single point with band energies (3 atoms, 81 k-points, bands at 124 k-points): 3.1 min on 16 vCPUs (AMD EPYC).", "Together these used 3.5 vCPU-hours."]}}